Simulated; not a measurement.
{"formula": "Mg2Ir5CuB2", "space_group": "P4/mbm", "property": "plasma frequency and Fermi velocity", "method": {"name": "r²SCAN", "program": "The DFT code and BoltzTraP2 26.3.1", "known_error": "In our tests on 28 metals, its plasma frequencies missed the measured ones by 13% in the median and were mostly too high, most of all in the magnets Fe and FeSn, at 1.7 and 2.6 times the measured."}, "notes": ["BoltzTraP2 interpolated the bands from 230 irreducible k-points. The sums over the Fermi surface are at 300 K, without spin–orbit coupling. The plasma frequency is Drude's, unscreened. All electrons are taken to have one mean free path λ, which isn't calculated. Correlations that make electrons heavier are left out."], "structure": {"cell": {"a": 9.352, "c": 2.909}, "sites": [["Mg", "4g", 0.1767, 0.6767, 0], ["Ir", "2c", 0, 0.5, 0.5], ["Ir", "8j", 0.0705, 0.2144, 0.5], ["Cu", "2a", 0, 0, 0], ["B", "4g", 0.3722, 0.8722, 0]], "relaxed_in": "r²SCAN", "starting_structure": "a calculated one from the Open Quantum Materials Database"}, "values": {"plasma_frequency_eV": 4.84, "rms_fermi_velocity_1e5_m_per_s": 5.66, "resistivity_times_mean_free_path_1e-16_ohm_m2": 12.9, "lowest_plasma_frequency_eV": 2.62, "highest_plasma_frequency_eV": 7.52, "resistivity_times_mean_free_path_along_best_axis_1e-16_ohm_m2": 5.66, "resistivity_times_mean_free_path_along_worst_axis_1e-16_ohm_m2": 36.3}, "ground_state": {"method": "r²SCAN", "program": "dft", "energy_above_hull_meV_per_atom": 0, "magnetic_order": "none"}, "notes_on_the_results": {"notes": ["The plasma frequency is 2.62 eV in the ab plane and 7.52 along c, with a root mean square of 4.84.", "The resistivity times λ is 36.3 × 10⁻¹⁶ Ω m² in the ab plane and 5.66 along c, with a harmonic mean of 12.9.", "The remaining notes are on the crystal's structure and ground state.", "Spin–orbit coupling takes the ground state's density of states at the Fermi level from 0.38 to 0.46 per eV per atom."]}, "run_times": {"this_property": ["r²SCAN single point with band energies, 5 runs (20 atoms, 162 k-points): from 12 s (bands at 45 k-points) to 32 s (bands at 320 k-points) on 16 vCPUs, summing to 1.9 min.", "BoltzTraP2, band interpolation and Boltzmann transport, 3 runs (20 atoms, 14 bands): from 5 s (45 irreducible k-points) to 7 s (230 irreducible k-points) on 4 vCPUs (AMD EPYC), summing to 18 s.", "Together these used 31 vCPU-minutes."]}}